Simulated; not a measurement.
{"formula": "CaTaNbIr2", "space_group": "I-4m2", "property": "plasma frequency and Fermi velocity", "method": {"name": "r²SCAN", "program": "The DFT code and BoltzTraP2 26.3.1", "known_error": "In our tests on 28 metals, its plasma frequencies missed the measured ones by 13% in the median and were mostly too high, most of all in the magnets Fe and FeSn, at 1.7 and 2.6 times the measured."}, "notes": ["BoltzTraP2 interpolated the bands from 444 irreducible k-points. The sums over the Fermi surface are at 300 K, without spin–orbit coupling. The plasma frequency is Drude's, unscreened. All electrons are taken to have one mean free path λ, which isn't calculated. Correlations that make electrons heavier are left out."], "values": {"plasma_frequency_eV": 3.65, "rms_fermi_velocity_1e5_m_per_s": 4.34, "resistivity_times_mean_free_path_1e-16_ohm_m2": 17.3, "lowest_plasma_frequency_eV": 3.6, "highest_plasma_frequency_eV": 3.74, "resistivity_times_mean_free_path_along_best_axis_1e-16_ohm_m2": 14.3, "resistivity_times_mean_free_path_along_worst_axis_1e-16_ohm_m2": 19.3}, "structure": {"cell": {"a": 4.444, "c": 10.421}, "sites": [["Ca", "2a", 0, 0, 0], ["Ta", "2c", 0, 0.5, 0.25], ["Nb", "2d", 0, 0.5, 0.75], ["Ir", "4e", 0, 0, 0.3751]], "relaxed_in": "r²SCAN", "starting_structure": "a calculated one from the Open Quantum Materials Database"}, "ground_state": {"method": "r²SCAN", "program": "dft", "energy_above_hull_meV_per_atom": 2, "magnetic_order": "none"}, "notes_on_the_results": {"notes": ["The plasma frequency is 3.60 eV in the ab plane and 3.74 along c, with a root mean square of 3.65. On their own k-mesh, these sums have 0.56 states per eV and atom at the Fermi level.", "The resistivity times λ is 19.3 × 10⁻¹⁶ Ω m² in the ab plane and 14.3 along c, with a harmonic mean of 17.3."]}, "run_times": {"this_property": ["r²SCAN single point with band energies, 4 runs (5 atoms, 512 k-points): from 19 s (bands at 89 k-points) to 41 s (bands at 320 k-points) on 4 vCPUs (AMD EPYC), summing to 2.0 min.", "r²SCAN single point with band energies (5 atoms, 512 k-points, bands at 444 k-points): 14 s on 16 vCPUs (AMD EPYC).", "BoltzTraP2, band interpolation and Boltzmann transport, 3 runs (5 atoms, 4 bands): from 4 s (89 irreducible k-points) to 5 s (444 irreducible k-points) on 4 vCPUs (AMD EPYC), summing to 14 s.", "Together these used 13 vCPU-minutes."]}}